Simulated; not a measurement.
{"formula": "Li6MoN4", "space_group": "P4_2/nmc", "property": "band gap", "method": {"name": "HSE06, without phonons or spin–orbit coupling, but for the values that name the coupling", "program": "dft", "known_error": "In our tests on 150 semiconductors to which it gave 1 to 4 eV, HSE06 missed the measured gap by 0.3 eV on average, and was up to about 1 eV too narrow in ionic ones."}, "notes": ["HSE06's band edges were sought on its k-mesh, at points where the ground state's bands lie at or near their edges, and where its own levels pointed to a narrower gap. So a place that symmetry doesn't fix is usually taken from those bands, and is only rough.", "Coordinates of k are in the reciprocal axes of the conventional cell."], "values": {"band_gap_eV": 3.84, "gap_type": "indirect", "valence_top_at": "Γ", "conduction_bottom_at": "near k = (0, 0, 0.27)", "least_direct_gap_eV": 3.89, "least_direct_gap_at": "near k = (0, 0, 0.2)", "band_gap_with_spin_orbit_eV": 3.84}, "structure": {"origin_choice": 2, "cell": {"a": 6.632, "c": 4.881}, "sites": [["Li", "4d", 0.25, 0.25, 0.17], ["Li", "8f", 0.5363, 0.4637, 0.25], ["Mo", "2a", 0.75, 0.25, 0.75], ["N", "8g", 0.25, 0.5086, 0.4486]], "relaxed_in": "r²SCAN", "starting_structure": "a calculated one from the Materials Project"}, "ground_state": {"method": "r²SCAN", "program": "dft", "energy_above_hull_meV_per_atom": 0, "band_gap_eV": 3.09, "magnetic_order": "none"}, "notes_on_the_results": {"notes": ["Spin–orbit coupling doesn't change the gap in r²SCAN on this structure, and so is taken not to change HSE06's."]}, "run_times": {"this_property": ["HSE06 single point with band energies (22 atoms, 36 k-points, bands at 7 k-points): 20 s on 16 vCPUs (AMD EPYC).", "r²SCAN+SOC single point with band energies (22 atoms, 48 k-points, with a search for the band edges over many further k-points): 8 s on 16 vCPUs (AMD EPYC).", "Together these used 7.5 vCPU-minutes.", "Of these, the runs added for a study of the band edges with spin–orbit coupling (methods run: r²SCAN+SOC) used 2.1 vCPU-minutes.", "A calculation may also rest on runs that weren't added for it."]}}